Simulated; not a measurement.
{"formula": "Ag2SO4", "space_group": "Fddd", "property": "relaxed structure and ground state", "method": {"name": "optB86b-vdW", "program": "VASP 6.6.1", "in_general": "The crystal is relaxed with density functional theory in VASP, a plane-wave PAW code, using optB86b-vdW, a nonlocal van der Waals functional, with spin. DFT starts from a learned potential's guess (PET-MAD or PET-OMat) where that lies near the starting structure, and from the starting structure too where the guess goes far. A few collinear magnetic orders are tried wherever a moment survives, and the relaxation keeps the starting symmetry unless such an order lowers it. All this is at 0 K, for perfectly ordered crystals, without zero-point energy, spin–orbit coupling or a Hubbard U. VASP gives the energies, forces and stresses, and our own optimiser moves the atoms and the cell, with the stress corrected for the finite cutoff."}, "structure": {"origin_choice": 2, "cell": {"a": 5.541, "b": 11.119, "c": 12.514}, "sites": [["Ag", "16f", 0.125, 0.4251, 0.125], ["S", "8a", 0.125, 0.125, 0.125], ["O", "32h", 0.0285, 0.2958, 0.4445]], "relaxed_in": "optB86b-vdW", "starting_structure": "a measured one from the Crystallography Open Database", "before_relaxation": {"space_group": "Fddd", "origin_choice": 2, "cell": {"a": 5.796, "b": 10.224, "c": 12.667}, "sites": [["Ag", "16f", 0.125, 0.4437, 0.125], ["S", "8a", 0.125, 0.125, 0.125], ["O", "32h", 0.0192, 0.2888, 0.4429]]}}, "values": {"volume_Å3_per_atom": 13.77, "density_g_per_cm3": 5.37, "formation_energy_eV_per_atom": -0.9, "band_gap_eV": 1.14, "least_direct_gap_eV": 1.4, "magnetic_order": "none"}, "measured": ["Measured at an unlisted temperature: a = 5.796 Å, b = 10.224 Å and c = 12.667 Å (Brese et al., Journal of Solid State Chemistry, 1990; COD 1509700). The relaxed volume is 2.7% larger. In the measured cell, the relaxed fractional coordinates put every atom within 0.19 Å of its measured place."], "notes_on_the_results": {"notes": ["Relaxed Ag₂SO₄: space group Fddd, 14 atoms in the primitive cell, 13.77 Å³ per atom, 5.37 g/cm³", "Neighbours: Ag has 6 O (2 at 2.34, 2 at 2.50 and 2 at 2.74 Å) and 2 Ag at 2.99 Å. S has 4 O at 1.50 Å. O has 1 S at 1.50 Å and 3 Ag (1 at 2.34, 1 at 2.50 and 1 at 2.74 Å).", "Formation energy: −0.900 eV per atom, from fcc Ag (space group Fm-3m), orthorhombic S₈ (space group Fddd) and O₂ molecules.", "Magnetism: no moments. No lower state came from starting with parallel or opposed spins.", "Band gap (optB86b-vdW): 1.14 eV, indirect, from a point near k = (0, 0, 0.83) to Γ. The least direct gap is 1.40 eV, at Γ. Here k is in the reciprocal axes of the conventional cell."]}, "run_times": {"this_calculation": ["VASP, optB86b-vdW single point, 4 runs (14 atoms): from 42 s (32 k-points, light settings) to 95 s (32 k-points, spin-polarised, light settings) on 16 vCPUs (AMD EPYC), summing to 4.7 min.", "The learned potential PET-OMat, finite-difference Hessian to precondition DFT's relaxation, 2 runs (14 atoms): 8 to 12 s each on 4 vCPUs.", "VASP, optB86b-vdW relaxation, 2 runs (14 atoms, 32 k-points): 1.9 min (3 steps) and 6.9 min (11 steps) on 16 vCPUs (AMD EPYC).", "VASP, optB86b-vdW single point with band energies (14 atoms, 48 k-points, bands at 75 k-points): 1.9 min on 16 vCPUs (AMD EPYC).", "Together these used 4.1 vCPU-hours."]}}